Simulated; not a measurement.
{"formula": "Cu2TiS3", "space_group": "P2_1/m", "property": "band gap", "method": {"name": "HSE06, without phonons or spin–orbit coupling, but for the values that name the coupling", "program": "dft", "known_error": "In our tests on nine compounds of Cu with an early transition metal, HSE06 was usually too wide, by 0.3 eV on average, and in two such oxides of Ag it was within 0.25."}, "notes": ["HSE06's band edges were sought on its k-mesh, at points where the ground state's bands lie at or near their edges, and where its own levels pointed to a narrower gap. So a place that symmetry doesn't fix is usually taken from those bands, and is only rough.", "Coordinates of k are in the reciprocal axes of the conventional cell."], "caution": "The crystal's structure or ground state is in some doubt; see the notes after the results.", "structure": {"cell": {"a": 6.623, "b": 3.481, "c": 9.39, "beta": 98.12}, "sites": [["Cu", "2e", 0.0766, 0.25, 0.4182], ["Cu", "2e", 0.6078, 0.25, 0.0771], ["Ti", "2e", 0.2399, 0.25, 0.7075], ["S", "2e", 0.5592, 0.25, 0.8272], ["S", "2e", 0.722, 0.25, 0.4802], ["S", "2e", 0.941, 0.25, 0.1789]], "relaxed_in": "r²SCAN+rVV10", "starting_structure": "a calculated one from the Alexandria database"}, "values": {"band_gap_eV": 1.22, "gap_type": "indirect", "valence_top_at": "zone-boundary point k = (0.5, 0, 0)", "conduction_bottom_at": "near k = (0.19, 0, −0.38)", "least_direct_gap_eV": 1.27, "least_direct_gap_at": "near k = (0.19, 0, −0.38)", "band_gap_with_spin_orbit_eV": 1.22}, "ground_state": {"method": "r²SCAN+rVV10", "program": "dft", "energy_above_hull_meV_per_atom": 80, "band_gap_eV": 0.47, "magnetic_order": "none"}, "notes_on_the_results": {"notes": ["Spin–orbit coupling doesn't change the gap in r²SCAN on this structure, and so is taken not to change HSE06's.", "The remaining notes are on the crystal's structure and ground state.", "Another structure of this formula, one built by analogy with a form of Cu₂TiTe₃, in space group C2/m, lies 65 meV per atom below the crystal."]}, "run_times": {"this_property": ["HSE06 single point with band energies (12 atoms, 72 k-points, bands at 4 k-points): 32 s on 16 vCPUs (AMD EPYC).", "r²SCAN single point, 2 runs (12 atoms): 7 s (48 k-points) and 27 s (180 k-points) on 4 vCPUs (Intel Xeon).", "r²SCAN single point with band energies, 2 runs (12 atoms, 100 k-points): 9 s (bands at 66 k-points) and 13 s (bands at 185 k-points) on 16 vCPUs.", "r²SCAN single point with band energies (12 atoms, 100 k-points, bands at 40 k-points): 17 s on 4 vCPUs (Intel Xeon).", "r²SCAN+SOC single point with band energies (12 atoms, 72 k-points, with a search for the band edges over many further k-points): 15 s on 16 vCPUs (AMD EPYC).", "Together these used 22 vCPU-minutes.", "Of these, the runs added for a study of the band edges with spin–orbit coupling (methods run: r²SCAN, r²SCAN+SOC) used 13 vCPU-minutes.", "A calculation may also rest on runs that weren't added for it."]}}